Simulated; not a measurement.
{"formula": "LaZnAsO", "space_group": "R-3m", "property": "elastic stiffness", "method": {"name": "r²SCAN, from the stresses under strains of about 1% with the atoms relaxed, at 0 K", "program": "dft", "known_error": "In our tests of r²SCAN on semiconductors and insulators without moments, the bulk modulus was typically 6% from the measured one (167 crystals), and the shear modulus 4%, mostly too high (57)."}, "notes": ["The constants are the independent ones, in Voigt's notation, with x along a and y in the plane of a and b.", "The first three moduli are a polycrystal's, as Hill's means of Reuss's and Voigt's bounds, and they give the sound speeds and the Debye temperature. The hydrostatic bulk modulus is a single crystal's, in the limit of zero pressure. The minimum conductivity is Cahill's estimate of what vibrations alone would carry in the same solid fully disordered, at high temperature, and isn't the crystal's.", "An elastically stable crystal can still have unstable vibrations.", "The remaining notes are on the crystal's structure and ground state.", "The gap in r²SCAN is typically 20 to 30% too narrow, by our tests."], "caution": "The crystal's structure or ground state is in some doubt; see the notes after the results.", "values": {"bulk_modulus_GPa": 90.0, "shear_modulus_GPa": 47.7, "young_modulus_GPa": 122, "poisson_ratio": 0.27, "elastically_stable": true, "elastic_constants_GPa": {"C11": 165, "C12": 60.4, "C13": 49.8, "C33": 161, "C44": 39.7, "C14": 3.2}, "density_g_per_cm3": 6.29, "hydrostatic_bulk_modulus_GPa": 89.9, "bulk_modulus_bounds_GPa": [89.9, 90.1], "shear_modulus_bounds_GPa": [47.0, 48.4], "universal_anisotropy_index": 0.14, "bulk_over_shear_modulus": 1.89, "young_moduli_along_x_y_z_GPa": [135, 135, 139], "linear_compressibilities_along_x_y_z_per_TPa": [3.55, 3.55, 4.01], "longitudinal_sound_speed_km_per_s": 4.94, "transverse_sound_speed_km_per_s": 2.75, "mean_sound_speed_km_per_s": 3.07, "debye_temperature_K": 339, "minimum_lattice_thermal_conductivity_W_per_m_K": 0.8}, "structure": {"cell": {"a": 4.102, "c": 32.097}, "sites": [["La", "6c", 0, 0, 0.1196], ["Zn", "6c", 0, 0, 0.3044], ["As", "6c", 0, 0, 0.3857], ["O", "6c", 0, 0, 0.1941]], "relaxed_in": "r²SCAN", "starting_structure": "a calculated one from the Alexandria database"}, "ground_state": {"method": "r²SCAN", "program": "dft", "energy_above_hull_meV_per_atom": 27, "magnetic_order": "none"}, "notes_on_the_results": {"notes": ["The remaining notes are on the crystal's structure and ground state.", "The crystal lies 27 meV per atom above another structure of this formula, one from the Materials Project in space group P4/nmm."]}, "run_times": {"this_property": ["r²SCAN relaxation in a fixed cell for the elastic constants, 4 runs (8 atoms, 121 k-points): from 10 s to 11 s (both of those: 4 steps) on 16 vCPUs (AMD EPYC), summing to 41 s.", "r²SCAN relaxation in a fixed cell for the elastic constants (8 atoms, 121 k-points, 3 steps): 12 s on 4 vCPUs (AMD EPYC).", "Together these used 12 vCPU-minutes."]}}